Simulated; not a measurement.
{"formula": "CsK2UF8", "space_group": "I4/mmm", "property": "effective masses", "method": {"name": "r²SCAN+U without spin–orbit coupling or phonons, as the bare bands' conductivity masses, averaged over each edge's carriers at 300 K", "program": "The DFT code and BoltzTraP2 26.3.1"}, "notes": ["A carrier's mass is the harmonic mean over directions.", "The distance to the next band is the least at one k-point, among the states within 0.1 eV of the edge.", "A density-of-states mass is that of one band with both spins which would hold as many carriers.", "The moments are held in their order, which a real crystal may have lost at 300 K. Another order, even of nearly the same energy, can halve or double a heavy mass.", "Values are capped at 50 mₑ. A heavier mass is only rough, and the interpolation's noise can make it far too light.", "These masses can depend strongly on the U, and with the same U two codes differed by a quarter in one of our tests. Real carriers in such a crystal may hop as small polarons, which are left out.", "In reality an actinide's 5f bands are much changed by spin–orbit coupling and by correlation, which are left out, so the figures for any edge that is made of them are only a rough guide.", "Coordinates of k are in the reciprocal axes of the conventional cell.", "The remaining notes are on the crystal's structure and ground state.", "The ground state's moments on uranium are the spins alone, without the orbital moments that spin–orbit coupling brings. The real moments on uranium, and their order, may be quite different, or they may vanish.", "In our tests on UO₂, CeO₂ and CeF₃, the gap in r²SCAN+U was about 1 to 3 eV too narrow (against the measured gaps in Chen and Kaltsoyannis, J. Phys. Chem. C 126, 11426, 2022; Lukens et al., Chemical Science, 2023; and Itoh et al., Journal of Luminescence, 2009).", "With spin–orbit coupling a gap in r²SCAN+U is usually too narrow, so it needn't be nearer the real one than the gap without.", "r²SCAN+U can choose the wrong magnetic order, or give one to a crystal that really has none."], "caution": "Some of these results are doubtful; see the notes after them.", "values": {"electron_mass_mₑ": "over 50", "electron_masses_by_direction_mₑ": {"in the ab plane": "over 50", "along c": "over 50"}, "electron_density_of_states_mass_mₑ": 25, "effective_density_of_conduction_states_at_300_K_per_cm3": 3.1e+21, "conduction_bottom_at": "zone-boundary point k = (0, 0, 1)", "distance_to_the_next_conduction_band_of_its_spin_eV": 0.0, "distance_to_the_conduction_bottom_of_the_other_spin_eV": 0.72, "hole_mass_mₑ": "over 50", "hole_masses_by_direction_mₑ": {"in the ab plane": "over 50", "along c": "over 50"}, "hole_density_of_states_mass_mₑ": 25, "effective_density_of_valence_states_at_300_K_per_cm3": 3.1e+21, "valence_top_at": "zone-boundary point k = (0.5, 0.5, 0)", "distance_to_the_next_valence_band_of_its_spin_eV": 2.06, "distance_to_the_valence_top_of_the_other_spin_eV": 2.09}, "structure": {"cell": {"a": 6.329, "c": 11.152}, "sites": [["Cs", "2a", 0, 0, 0], ["K", "4d", 0, 0.5, 0.25], ["U", "2b", 0, 0, 0.5], ["F", "16m", 0.2004, 0.2004, 0.3855]], "relaxed_in": "r²SCAN+U (U = 1 eV on uranium)", "starting_structure": "a calculated one, made by putting other elements into a structure from the Materials Project or the Crystallography Open Database and relaxing it with the learned potential PET-OMat"}, "ground_state": {"method": "r²SCAN+U", "program": "dft", "energy_above_hull_meV_per_atom": 10, "magnetic_order": "ferromagnetic", "kind_of_order_is_decided_in_this_method": false}, "notes_on_the_results": {"notes": ["Electrons, whose edge lies at the zone-boundary point k = (0, 0, 1): 140 mₑ in the ab plane and 63 along c, with a harmonic mean of 99. Their density-of-states mass, that of one band with both spins which would hold as many carriers as all their valleys do, is 24.9 mₑ. At the edge's own wavevector, the next band of its spin lies 0.04 eV higher. Among the states within 0.1 eV of the edge, that vertical distance falls to zero. The other spin's edge lies about 0.72 eV higher.", "The valence band comes within 0.02 eV of its top at the zone-boundary point k = (0, 0, 1) too.", "Holes, whose edge lies at the zone-boundary point k = (0.5, 0.5, 0): 240 mₑ in the ab plane and 160 along c, with a harmonic mean of 200. Their band comes within 0.02 eV of that edge at the zone-boundary point k = (0, 0, 1), where the gap counts as direct. Their density-of-states mass, that of one band with both spins which would hold as many carriers as all their valleys do, is 25.0 mₑ. At the edge's own wavevector, the next band of its spin lies 2.07 eV lower. Among the states within 0.1 eV of the edge, that vertical distance falls to about 2.06 eV. The other spin's edge lies about 2.09 eV lower.", "HSE06 puts the conduction bottom at zone-boundary point k = (0.5, 0.5, 0), so the electrons' masses may differ from these.", "The gap of these bands, 1.71 eV, is well under HSE06's, 3.41, so their edges may be other states than the real ones, or have other shapes.", "A check of the slopes at some points suggests that the interpolation makes the electrons about 10% too heavy.", "The remaining notes are on the crystal's structure and ground state.", "The magnetic order is undecided, since the lowest states are too close to rank with confidence."], "on_the_method": {"known_error": "We have no test on magnets or on bands as narrow as its electrons' and holes', whose masses depend strongly on the functional and the U, and whose real carriers often hop as small polarons."}}, "run_times": {"this_property": ["r²SCAN+U single point with band energies, 4 runs (12 atoms, 6×6×6 k-mesh, spin-polarised): from 13 s (bands at 39 k-points) to 42 s (bands at 320 k-points) on 16 vCPUs, summing to 99 s.", "r²SCAN+U single point with band energies (12 atoms, 6×6×6 k-mesh, bands at 1 k-point, spin-polarised): 72 s on 4 vCPUs (Intel Xeon).", "BoltzTraP2, band interpolation and Boltzmann transport (12 atoms, 4 bands, 33 irreducible k-points): 3 s on 4 vCPUs (AMD EPYC).", "Together these used 31 vCPU-minutes."]}}